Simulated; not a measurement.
{"formula": "TiV5Ir2", "space_group": "P-4m2", "property": "relaxed structure and formation energy", "method": {"name": "r²SCAN", "program": "dft", "known_error": "On alloys and other crystals with few anions or none in our tests, it missed measured formation enthalpies by 0.05 eV per atom and volumes by 1.5% on average. Its competing phases and elements may have used any of our builds. Put on one zero, their energies agreed within 0.13 meV per atom in nine of ten, but about one magnetic run in fifty ended in another state."}, "notes": ["A learned potential took the relaxation's first steps, and DFT finished it. No distortion of lower symmetry was looked for, except any that an order of spins or orbitals brings, so the crystal may be unstable against one.", "The values with spin–orbit coupling rest on a further run, with no atom moved. All the others leave it out.", "The hull is built from a list of measured and predicted phases of these elements, in the same method. Most of those were relaxed by a learned potential and then loosely by DFT, which in a few left the potential's cell as it was.", "In our tests the cohesive energies of 22 transition metals missed by 0.4 eV per atom on average, and a compound carries its elements' errors in proportion.", "The states at the Fermi level are averaged over about 0.1 eV.", "A label such as V1 counts that element's sites, in the structure's order.", "The formation energy is relative to ω-Ti (lower in r²SCAN than its usual form), bcc V and fcc Ir.", "Our list of phases has no other structure of this formula, so none was compared."], "values": {"formation_energy_eV_per_atom": -0.569, "energy_above_hull_meV_per_atom": 20, "cohesive_energy_eV_per_atom": 5.86, "band_gap_eV": 0.0, "states_at_fermi_level_per_eV_per_atom": 0.57, "unenhanced_sommerfeld_coefficient_mJ_per_K2_per_mol_of_atoms": 1.34, "density_g_per_cm3": 10.36, "volume_Å3_per_atom": 13.76, "magnetic_order": "none", "formation_energy_with_spin_orbit_eV_per_atom": -0.577, "band_gap_with_spin_orbit_eV": 0.0, "states_at_fermi_level_with_spin_orbit_per_eV_per_atom": 0.57, "dimensions_of_bonding": 3, "is_polar": false, "nearest_neighbours_Å": {"V–V": 2.38, "Ti–V": 2.4, "V–Ir": 2.67}, "neighbours": {"Ti": "10 V (2 at 2.40 and 8 at 2.93 Å) and 4 Ir at 2.69 Å", "V1": "2 Ti at 2.40 Å (180° apart), 4 Ir at 2.67 Å and 8 V at 2.94 Å", "V2": "8 V (2 at 2.38 to 2.41 and 6 at 2.92 to 2.94 Å), 4 Ir (3 at 2.67 and 1 at 2.70 Å) and 2 Ti at 2.93 Å", "Ir": "10 V (8 at 2.67 and 2 at 2.70 Å) and 2 Ti at 2.69 Å [icosahedron]"}, "lowest_mixture_of_other_formulas": [{"formula": "V3Ir", "space_group": "Pm-3n", "share_of_atoms": 0.75, "formation_energy_eV_per_atom": -0.563, "structure_is_from": "the Materials Project"}, {"formula": "Ti2VIr", "space_group": "Fm-3m", "share_of_atoms": 0.25, "formation_energy_eV_per_atom": -0.667, "structure_is_from": "the Materials Project"}], "energy_above_that_mixture_meV_per_atom": 20}, "structure": {"cell": {"a": 4.788, "c": 4.802}, "sites": [["Ti", "1a", 0, 0, 0], ["V", "1d", 0, 0, 0.5], ["V", "4k", 0.2515, 0.5, 0.2485], ["Ir", "2g", 0, 0.5, 0.7458]], "relaxed_in": "r²SCAN", "before_relaxation": {"source": "a calculated one from the Open Quantum Materials Database", "space_group": "P-4m2", "cell": {"a": 4.791, "c": 4.799}, "sites": [["Ti", "1a", 0, 0, 0], ["V", "1d", 0, 0, 0.5], ["V", "4k", 0.2518, 0.5, 0.2488], ["Ir", "2g", 0, 0.5, 0.7456]]}}, "notes_on_the_results": {"notes": ["The relaxed crystal is itself among the listed phases, one from OQMD.", "No lower state came from starting with parallel or opposed spins."]}, "run_times": {"relaxation_and_ground_state": ["The learned potential PET-OMat, first guess at the structure, which DFT may not use (8 atoms): 11 s on 4 vCPUs (AMD EPYC).", "r²SCAN single point, 13 runs: from 9 s (8 atoms, 288 k-points, light settings) to 48 s (16 atoms, 144 k-points, spin-polarised, light settings) on 4 vCPUs (AMD EPYC), summing to 5.3 min.", "r²SCAN single point, 3 runs (16 atoms, 144 k-points, spin-polarised, light settings): 13 to 23 s each on 16 vCPUs (AMD EPYC), summing to 55 s.", "r²SCAN relaxation (8 atoms, 320 k-points, 6 steps): 21 s on 4 vCPUs (AMD EPYC).", "r²SCAN single point with band energies (8 atoms, 392 k-points, bands at 193 k-points): 27 s on 4 vCPUs (AMD EPYC).", "r²SCAN single point with density of states (8 atoms, 216 k-points, 1,728-point k-mesh for the density of states): 23 s on 4 vCPUs (AMD EPYC).", "r²SCAN+SOC single point with density of states (8 atoms, 216 k-points, 1,728-point k-mesh for the density of states): 23 s on 16 vCPUs (AMD EPYC).", "Together these used 48 vCPU-minutes."]}}